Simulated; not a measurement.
{"formula": "Ta3V3Rh2", "space_group": "R32", "property": "plasma frequency and Fermi velocity", "method": {"name": "r²SCAN", "program": "The DFT code and BoltzTraP2 26.3.1", "known_error": "In our tests on 28 metals, its plasma frequencies missed the measured ones by 13% in the median and were mostly too high, most of all in the magnets Fe and FeSn, at 1.7 and 2.6 times the measured."}, "notes": ["BoltzTraP2 interpolated the bands from 213 irreducible k-points. The sums over the Fermi surface are at 300 K, without spin–orbit coupling. The plasma frequency is Drude's, unscreened. All electrons are taken to have one mean free path λ, which isn't calculated. Correlations that make electrons heavier are left out."], "values": {"plasma_frequency_eV": 3.56, "rms_fermi_velocity_1e5_m_per_s": 4.08, "resistivity_times_mean_free_path_1e-16_ohm_m2": 16.3, "lowest_plasma_frequency_eV": 3.54, "highest_plasma_frequency_eV": 3.57, "resistivity_times_mean_free_path_along_best_axis_1e-16_ohm_m2": 16.2, "resistivity_times_mean_free_path_along_worst_axis_1e-16_ohm_m2": 16.4}, "structure": {"cell": {"a": 6.997, "c": 8.612}, "sites": [["Ta", "9d", 0.2533, 0, 0], ["V", "9e", 0.7534, 0, 0.5], ["Rh", "6c", 0, 0, 0.2515]], "relaxed_in": "r²SCAN", "starting_structure": "a calculated one from the Open Quantum Materials Database"}, "ground_state": {"method": "r²SCAN", "program": "dft", "energy_above_hull_meV_per_atom": 26, "magnetic_order": "none"}, "notes_on_the_results": {"notes": ["The plasma frequency is 3.57 eV in the ab plane and 3.54 along c, with a root mean square of 3.56. On their own k-mesh, these sums have 0.44 states per eV and atom at the Fermi level.", "The resistivity times λ is 16.2 × 10⁻¹⁶ Ω m² in the ab plane and 16.4 along c, with a harmonic mean of 16.3."]}, "run_times": {"this_property": ["r²SCAN single point with band energies (8 atoms, 500 k-points, bands at 88 k-points): 22 s on 4 vCPUs (AMD EPYC).", "r²SCAN single point with band energies, 2 runs (8 atoms, 500 k-points): 13 s (bands at 213 k-points) and 17 s (bands at 320 k-points) on 16 vCPUs (AMD EPYC).", "BoltzTraP2, band interpolation and Boltzmann transport, 2 runs (8 atoms): 4 s (7 bands, 88 irreducible k-points) and 4 s (8 bands, 213 irreducible k-points) on 4 vCPUs (Intel Xeon).", "Together these used 10 vCPU-minutes."]}}